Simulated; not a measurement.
{"formula": "CaAuScTe3", "space_group": "P2_1/m", "property": "band gap", "method": {"name": "HSE06, without phonons or spin–orbit coupling, but for the values that name the coupling", "program": "dft"}, "notes": ["The change that spin–orbit coupling makes to the gap is from HSE06 made self-consistent with it.", "In our tests on 16 gaps under 4 eV, HSE06 with the coupling was 0.2 eV narrower than measured on average, and it can be 1 eV narrower in an ionic crystal.", "Coordinates of k are in the reciprocal axes of the conventional cell.", "The remaining notes are on the crystal's structure and ground state.", "The ground state's two gaps alone don't show whether spin–orbit coupling has inverted the bands."], "caution": "Some of these results are doubtful; see the notes after them.", "values": {"band_gap_eV": 0.53, "gap_type": "indirect", "valence_top_at": "Γ", "conduction_bottom_at": "zone-boundary point k = (0, 0, 0.5)", "least_direct_gap_eV": 0.63, "least_direct_gap_at": "Γ", "band_gap_with_spin_orbit_eV": 0.41, "least_direct_gap_with_spin_orbit_eV": 0.51}, "structure": {"cell": {"a": 8.106, "b": 4.165, "c": 9.969, "beta": 103.43}, "sites": [["Ca", "2e", 0.2106, 0.25, 0.2807], ["Au", "2e", 0.0911, 0.25, 0.588], ["Sc", "2e", 0.6794, 0.25, 0.1732], ["Te", "2e", 0.0784, 0.25, 0.8592], ["Te", "2e", 0.5818, 0.25, 0.8624], ["Te", "2e", 0.7008, 0.25, 0.4691]], "relaxed_in": "r²SCAN+rVV10", "starting_structure": "a calculated one from the Open Quantum Materials Database"}, "ground_state": {"method": "r²SCAN+rVV10", "program": "dft", "energy_above_hull_meV_per_atom": 40, "band_gap_eV": 0.16, "band_gap_with_spin_orbit_eV": 0.08, "magnetic_order": "none"}, "notes_on_the_results": {"notes": ["In so narrow a gap the coupling may have inverted the bands, which this calculation doesn't check."], "on_the_method": {"known_error": "In our tests on 27 semiconductors to which it gave under 1 eV, HSE06 missed the measured gap by 0.2 eV on average."}}, "run_times": {"this_property": ["HSE06 single point with band energies, 12 runs (12 atoms): from 19 s (12 k-points, bands at 2 k-points) to 61 s (30 k-points, bands at 14 k-points) on 16 vCPUs (AMD EPYC), summing to 7.7 min.", "HSE06+SOC single point (12 atoms, 30 k-points): 4.1 min on 16 vCPUs (AMD EPYC).", "HSE06+SOC single point with band energies, 3 runs (12 atoms, 30 k-points): from 6.0 min (bands at 7 k-points) to 7.7 min (bands at 8 k-points) on 16 vCPUs (AMD EPYC), summing to 21 min.", "Together these used 8.7 vCPU-hours."]}}